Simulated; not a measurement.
{"formula": "C15H14ClN5O4", "space_group": "C2/c", "property": "band gap", "method": {"name": "HSE06, without phonons or spin–orbit coupling, but for the values that name the coupling", "program": "dft", "known_error": ""}, "notes": ["Coordinates of k are in the reciprocal axes of the conventional cell."], "structure": {"cell": {"a": 10.505, "b": 19.298, "c": 7.609, "beta": 108.02}, "sites": [["C", "4e", 0, 0.2192, 0.25], ["C", "8f", 0.0939, 0.112, 0.1941], ["C", "8f", 0.0938, 0.1841, 0.1907], ["C", "8f", 0.1559, 0.105, 0.6891], ["C", "8f", 0.1528, 0.4134, 0.4102], ["C", "8f", 0.1759, 0.4838, 0.4076], ["C", "8f", 0.2129, 0.006, 0.1421], ["C", "8f", 0.239, 0.3676, 0.3616], ["H", "4e", 0, 0.0237, 0.25], ["H", "4e", 0, 0.2754, 0.25], ["H", "8f", 0.069, 0.3942, 0.4508], ["H", "8f", 0.0883, 0.1392, 0.7297], ["H", "8f", 0.1116, 0.4785, 0.9439], ["H", "8f", 0.1682, 0.2109, 0.1447], ["H", "8f", 0.2263, 0.312, 0.3645], ["H", "8f", 0.2585, 0.1071, 0.1138], ["O", "8f", 0.0794, 0.3517, 0.9008], ["O", "8f", 0.0887, 0.2656, 0.6838], ["N", "4e", 0, 0.0776, 0.25], ["N", "8f", 0.1305, 0.0371, 0.6904], ["N", "8f", 0.1882, 0.0766, 0.1421], ["Cl", "4e", 0, 0.6921, 0.25]], "relaxed_in": "r²SCAN+rVV10", "starting_structure": "a measured one from the Crystallography Open Database"}, "values": {"band_gap_eV": 3.44, "gap_type": "direct", "valence_top_at": "zone-boundary point k = (0.5, 0.5, 0)", "conduction_bottom_at": "zone-boundary point k = (0.5, 0.5, 0)", "least_direct_gap_eV": 3.44, "band_gap_with_spin_orbit_eV": 3.44}, "ground_state": {"method": "r²SCAN+rVV10", "program": "dft", "energy_above_hull_meV_per_atom": 416, "band_gap_eV": 2.77, "magnetic_order": "none"}, "notes_on_the_results": {"notes": ["The valence bands are as high at a point near k = (0.5, 0, 0.2), to within 0.01 eV.", "Spin–orbit coupling doesn't change the gap in r²SCAN on this structure, and so is taken not to change HSE06's.", "The remaining notes are on the crystal's structure and ground state.", "Its volume ends 6% smaller than in the measured structure from which it began. The calculation leaves out thermal and zero-point expansion."]}, "run_times": {"this_property": ["HSE06 single point with band energies (78 atoms, 20 k-points, bands at 4 k-points): 91 s on 32 vCPUs (Intel Xeon).", "r²SCAN single point, 2 runs (78 atoms): 17 s (20 k-points) and 42 s (48 k-points) on 16 vCPUs (Intel Xeon).", "r²SCAN single point with band energies, 2 runs (78 atoms, 20 k-points): 18 s (bands at 12 k-points) and 35 s (bands at 47 k-points) on 16 vCPUs (Intel Xeon).", "r²SCAN+SOC single point with band energies (78 atoms, 20 k-points, with a search for the band edges over many further k-points): 52 s on 16 vCPUs (Intel Xeon).", "Together these used 92 vCPU-minutes.", "Of these, the runs added for a study of the band edges with spin–orbit coupling (methods run: r²SCAN, r²SCAN+SOC) used 44 vCPU-minutes.", "A calculation may also rest on runs that weren't added for it."]}}